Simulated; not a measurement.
{"formula": "La8CoZn2", "space_group": "C2/m", "property": "magnetic ordering temperature, exchange couplings and magnons", "method": {"name": "r²SCAN linear response, with a classical Monte Carlo", "program": "The DFT code and UppASD 6.0.2"}, "notes": ["These values belong to the calculated collinear order, which may well not be the real one, and another order would have others.", "The spins are turned slightly, with all the electrons free to relax, and the energy is mapped on E = −Σ J e·e over pairs of unit vectors, so a positive J favours parallel spins.", "The response is on a k-mesh of 140 points, with 232 empty bands and a smearing of 0.1 eV.", "The Curie–Weiss temperature is much rougher than an ordering temperature, and can have the wrong sign where couplings compete.", "A coupling's neighbours are the number of such pairs that an atom of its first site has, on average.", "The remaining notes are on the crystal's structure and ground state.", "r²SCAN puts the magnetic metals Cr, Fe and Co too low in energy beside many of their compounds, so one that has been made can seem unstable, most of all where that element is among its competing phases.", "r²SCAN can give a metal moments that are too large, or that the real one lacks, and can choose the wrong order."], "caution": "Some of these results are doubtful; see the notes after them.", "structure": {"cell": {"a": 18.698, "b": 5.259, "c": 6.904, "beta": 101.78}, "sites": [["La", "4i", 0.088, 0, 0.4385], ["La", "4i", 0.1579, 0, 0.9534], ["La", "4i", 0.2976, 0, 0.6953], ["La", "4i", 0.4738, 0, 0.2008], ["Co", "2a", 0, 0, 0], ["Zn", "4i", 0.3085, 0, 0.2624]], "relaxed_in": "r²SCAN", "starting_structure": "a calculated one from the Alexandria database"}, "values": {"neel_temperature_K": 54, "mean_field_temperature_K": 104, "curie_weiss_temperature_K": -34, "model_keeps_the_order": true, "magnon_bandwidth_meV": 80, "fastest_magnon_speed_km_per_s": 39, "slowest_magnon_speed_km_per_s": 9.4, "mean_spins_with_what_they_induce_μB": {"Co": 0.93}, "chief_couplings": [{"pair": "Co–Co", "distance_Å": 5.26, "neighbours": 2, "spins": "opposed", "J_meV": -6.27}, {"pair": "Co–Co", "distance_Å": 6.9, "neighbours": 2, "spins": "parallel", "J_meV": 3.25}, {"pair": "Co–Co", "distance_Å": 8.68, "neighbours": 4, "spins": "opposed", "J_meV": -1.64}, {"pair": "Co–Co", "distance_Å": 9.71, "neighbours": 2, "spins": "parallel", "J_meV": 0.63}, {"pair": "Co–Co", "distance_Å": 9.71, "neighbours": 2, "spins": "opposed", "J_meV": 0.43}, {"pair": "Co–Co", "distance_Å": 10.52, "neighbours": 2, "spins": "parallel", "J_meV": 2.09}, {"pair": "Co–Co", "distance_Å": 10.75, "neighbours": 2, "spins": "opposed", "J_meV": -0.86}, {"pair": "Co–Co", "distance_Å": 10.75, "neighbours": 2, "spins": "parallel", "J_meV": -0.59}, {"pair": "Co–Co", "distance_Å": 12.23, "neighbours": 4, "spins": "half opposed", "J_meV": 0.74}]}, "ground_state": {"method": "r²SCAN", "program": "dft", "energy_above_hull_meV_per_atom": 45, "magnetic_order": "antiferromagnetic"}, "notes_on_the_results": {"notes": ["In this calculation it is a metal.", "All of one atom's couplings add up to: Co +27.5 meV. In such a sum each counts as positive where it favours this order. The model fades them out between 7 and 14 Å, and each sum is of the faded ones, though the chief couplings are given whole. In the model, parallel spins lie 18 meV per spin above this order, with the structure held.", "In the model this order is stable against every small turn, so no spiral, canting or other order lies lower.", "In one direction its order has next to no stiffness, since its layers or chains are hardly coupled or since couplings cancel, and a lone layer or chain of such spins never quite orders. So the Monte Carlo's figure is only an estimate: the temperature at which the order spreads across the finite sample that was simulated, or across one of its layers. Whether and where the real crystal orders would depend on its anisotropy and on quantum fluctuations, which are left out.", "The magnons are from linear spin-wave theory without anisotropy. The higher magnons would be broadened by the electrons' spin flips. The model holds these small moments at a fixed size, so its magnons may be far off.", "Moments this small change their size as they turn, which the model leaves out, so the temperatures may be wrong by a factor of two or more."]}, "run_times": {"this_property": ["r²SCAN single point (22 atoms, 24 k-points, spin-polarised, light settings): 20 s on 16 vCPUs (AMD EPYC).", "r²SCAN single point with exchange couplings (22 atoms, 140 k-points, spin-polarised): 27 min on 32 vCPUs (AMD EPYC).", "UppASD, classical Heisenberg Monte Carlo temperature scan with the model's ground state and spin waves (2 spins and 36 couplings per cell, supercells of some thousands of spins): 20 s on 16 vCPUs (Intel Xeon).", "Together these used 15 vCPU-hours."]}}